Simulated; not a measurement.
{"formula": "RbSrVSe4", "space_group": "P2_1/m", "property": "Bader charges", "method": {"name": "r²SCAN+rVV10, with Bader's analysis of the density", "program": "our DFT code", "known_error": "In our tests on over 100 crystals, our DFT code's and VASP's mean charges of an element differed by 0.01 e in the median, and by about 0.3 e at most, in perchlorates, where our DFT code's match a calculation with all the electrons."}, "notes": ["A Bader charge is not an oxidation state: in a salt it's usually smaller, and in an alloy it also counts how the atoms share the space.", "Our own script averages the atoms' charges, and gives any maximum of the density on a bond between two like atoms of a non-metal or metalloid to those atoms.", "The remaining notes are on the crystal's structure and ground state.", "The gap in r²SCAN+rVV10 is typically 20 to 30% too narrow, by our tests."], "values": {"mean_charges_e": {"Rb": 0.83, "Sr": 1.53, "V": 1.42, "Se": -0.94}, "mean_basin_volumes_Å3": {"Rb": 28.5, "Sr": 19.6, "V": 10.6, "Se": 38.2}}, "structure": {"cell": {"a": 6.818, "b": 6.969, "c": 9.398, "beta": 108.89}, "sites": [["Rb", "2e", 0.2076, 0.25, 0.4238], ["Sr", "2e", 0.2735, 0.25, 0.9589], ["V", "2e", 0.6933, 0.25, 0.8067], ["Se", "2e", 0.8766, 0.25, 0.056], ["Se", "2e", 0.8991, 0.25, 0.6599], ["Se", "4f", 0.477, 0.5071, 0.7558]], "relaxed_in": "r²SCAN+rVV10", "starting_structure": "a calculated one from the Alexandria database"}, "ground_state": {"method": "r²SCAN+rVV10", "program": "our DFT code", "energy_above_hull_meV_per_atom": 0, "magnetic_order": "none"}, "run_times": {"this_property": ["Our DFT code, r²SCAN+rVV10 single point with Bader charges (14 atoms, 96 k-points): 30 s on 16 vCPUs (Intel Xeon)."]}}